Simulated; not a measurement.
{"formula": "Ti2NbIn2", "space_group": "C2/m", "property": "magnetic ordering temperature, exchange couplings and magnons", "method": {"name": "r²SCAN linear response, with a classical Monte Carlo", "program": "The DFT code and UppASD 6.0.2"}, "notes": ["The spins are turned slightly, with all the electrons free to relax, and the energy is mapped on E = −Σ J e·e over pairs of unit vectors, so a positive J favours parallel spins.", "The Curie–Weiss temperature is much rougher than an ordering temperature, and can have the wrong sign where couplings compete.", "A coupling's neighbours are the number of such pairs that an atom of its first site has, on average."], "caution": "Some of these results are doubtful; see the notes after them.", "structure": {"cell": {"a": 10.286, "b": 3.476, "c": 7.233, "beta": 132.55}, "sites": [["Ti", "4i", 0.4025, 0, 0.6309], ["Nb", "2a", 0, 0, 0], ["In", "4i", 0.1927, 0, 0.7818]], "relaxed_in": "r²SCAN", "starting_structure": "a calculated one from the Alexandria database"}, "values": {"neel_temperature_K": null, "mean_field_temperature_K": 170, "curie_weiss_temperature_K": -73, "model_keeps_the_order": true, "magnon_bandwidth_meV": 212, "fastest_magnon_speed_km_per_s": 43, "slowest_magnon_speed_km_per_s": 30, "mean_spins_with_what_they_induce_μB": {"Ti": 0.62}, "chief_couplings": [{"pair": "Ti–Ti", "distance_Å": 2.9, "neighbours": 1, "spins": "parallel", "J_meV": 12.0}, {"pair": "Ti–Ti", "distance_Å": 2.9, "neighbours": 1, "spins": "opposed", "J_meV": 8.4}, {"pair": "Ti–Ti", "distance_Å": 3.48, "neighbours": 2, "spins": "opposed", "J_meV": -8.8}, {"pair": "Ti–Ti", "distance_Å": 3.57, "neighbours": 1, "spins": "parallel", "J_meV": -0.43}, {"pair": "Ti–Ti", "distance_Å": 4.25, "neighbours": 1, "spins": "parallel", "J_meV": 5.0}, {"pair": "Ti–Ti", "distance_Å": 4.98, "neighbours": 2, "spins": "opposed", "J_meV": -2.2}, {"pair": "Ti–Ti", "distance_Å": 5.49, "neighbours": 2, "spins": "opposed", "J_meV": -12.3}, {"pair": "Ti–Ti", "distance_Å": 5.61, "neighbours": 4, "spins": "half opposed", "J_meV": 2.6}, {"pair": "Ti–Ti", "distance_Å": 8.15, "neighbours": 2, "spins": "parallel", "J_meV": -2.4}]}, "ground_state": {"method": "r²SCAN", "program": "dft", "energy_above_hull_meV_per_atom": 83, "magnetic_order": "antiferromagnetic", "kind_of_order_is_decided_in_this_method": false}, "notes_on_the_results": {"notes": ["The state that began with all its spins parallel has lost its moments, and lies 6.4 meV per spin above this order in r²SCAN, which is far less than parallel spins do in the model. So its spins don't follow the model, and none of these values can be relied on.", "In this calculation it is a metal.", "All of one atom's couplings add up to: Ti +48.0 meV. In such a sum each counts as positive where it favours this order. The model fades them out between 12 and 24 Å, and each sum is of the faded ones, though the chief couplings are given whole. Pairs that the crystal's symmetry relates have different couplings in this order, which no Heisenberg model on a rigid lattice would give. One cause may be that the order strains the cell, so that the pairs' lengths differ from those listed by up to 0.03 Å. The couplings are therefore averaged for all but the magnons, and then add up to: Ti +43.9 meV. In the model, parallel spins lie 31 meV per spin above this order, with the structure held.", "This order isn't quite stable in the model, but cooling it in UppASD finds nothing that is lower by a thousandth of its energy.", "In a classical Monte Carlo (UppASD) it orders at 69 K, against 170 K in mean field. In one direction the order has next to no stiffness, so the Monte Carlo's figure depends much on the shape of the sample that was simulated, and isn't given as a value.", "The magnons are from linear spin-wave theory without anisotropy. The higher magnons would be broadened by the electrons' spin flips. The model holds these small moments at a fixed size, so its magnons may be far off.", "The response is on a k-mesh of 486 points, with a smearing of 0.1 eV.", "A metal's distant couplings converge slowly. In our test on 142 metals of up to 16 atoms, by the force theorem, a k-mesh 1.5 times as fine, with the couplings faded out by 36 Å, changed the mean-field temperature by a median 1%. It changed those stiffnesses and magnon speeds that we would give as values by a median 3%, and one in ten by over 14%, and it reversed the order's stability against small turns in 9 of the metals.", "The remaining notes are on the crystal's structure and ground state.", "Only some starts reach its moments, and DFT often gives such a metal moments that the real one lacks, so this one's may not be real.", "In its magnetic order, a distortion strains the crystal by up to 0.4% and shifts atoms by up to 0.01 Å, which is averaged out in the structure that is given."]}, "run_times": {"this_property": ["r²SCAN single point (10 atoms, 96 k-points, spin-polarised, light settings): 7 s on 16 vCPUs (AMD EPYC).", "r²SCAN single point with exchange couplings (10 atoms, 486 k-points, spin-polarised): 24 min on 16 vCPUs (Intel Xeon).", "UppASD, classical Heisenberg Monte Carlo temperature scan with the model's ground state and spin waves (4 spins and 2,442 couplings per cell, supercells of some thousands of spins): 5.3 min on 4 vCPUs (AMD EPYC).", "Together these used 6.7 vCPU-hours."]}}